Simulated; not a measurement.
{"formula": "Yb(CH3ON)2(HCO2)3", "space_group": "C2", "property": "orbital make-up of the electronic states", "method": {"name": "r²SCAN, with Löwdin's projections of the states", "program": "our DFT code", "known_error": "In our tests on 61 crystals, our DFT code and VASP agreed within 0.05 eV on a centre and 1 point on a share nine times in ten, but another choice of orbitals often changes a share by 10 to 60% of itself, and typically moves a centre by 0.1 eV, or by 0.3 for an early metal's d and 0.7 for a metal's p."}, "notes": ["Our DFT code projects the states on free atoms' orbitals, made orthogonal by Löwdin's method, and our own script averages over energy, so counts and shares are approximate.", "A shell's centre is the mean energy of the middle 80% of its filled states, over all its element's atoms, and its marks are the means around their 10% and 90% points. Its count includes its share of the bonds, so a formally empty shell has one too.", "What a shell has below the lowest energy that is counted, as in the 2s bands of N, O and F, is left out, so its count can be short.", "Energies are from the valence-band top, and states are counted down to −12 eV. A shell may have gaps between its marks, so its centre is a mean and needn't be a level. Weight in a distant band can pull a mark far out, and the centre too.", "The shares of the highest filled and the lowest empty state are means over any states that are degenerate with them. Those within 0.3 eV can differ, since a flatter band nearby can outweigh that state.", "The rest of the states lies in shells that aren't named, such as most elements' outer s, or in no orbital, as between the atoms. Most metals' empty p shells aren't projected on, so their neighbours' counts and shares take in part of that weight.", "The d shell of Yb is wide enough to take in part of the neighbours' states, so its weight in the filled states can be too high.", "These states are calculated without spin–orbit coupling, which would split Yb 4f.", "The remaining notes are on the crystal's structure and ground state.", "Another structure of this formula may hold other molecules, as an isomer does, and then isn't a form of the same compound.", "r²SCAN binds trivalent Yb too weakly, by about 0.6 eV for each Yb atom beyond its usual error, and divalent YbCl₂ by 0.4, in our tests against measurement. It also puts Yb's filled 4f levels too high, which narrows the gap of a compound of divalent Yb or closes it.", "Beside the open 4f shell of trivalent Ce, Eu or Yb, the gap in r²SCAN usually opens at the 4f levels, and was 4 to 8 times too narrow in our tests on five oxides.", "With spin–orbit coupling a gap in r²SCAN is usually too narrow, so it needn't be nearer the real one than the gap without.", "r²SCAN can choose the wrong magnetic order, or give one to a crystal that really has none."], "caution": "The crystal's structure or ground state is in some doubt; see the notes after the results.", "structure": {"cell": {"a": 11.187, "b": 7.054, "c": 6.477, "beta": 108.84}, "sites": [["N", "4c", 0.1513, 0, 0.9656], ["H", "2a", 0, 0.3983, 0], ["H", "4c", 0.0088, 0.0279, 0.6802], ["H", "4c", 0.1248, 0.8628, 0.9671], ["H", "4c", 0.1884, 0.8394, 0.3771], ["H", "4c", 0.2212, 0.0567, 0.0934], ["Yb", "2b", 0, 0.4819, 0.5], ["C", "2a", 0, 0.553, 0], ["C", "4c", 0.0874, 0.1032, 0.7976], ["C", "4c", 0.239, 0.7748, 0.5363], ["O", "4c", 0.0047, 0.6368, 0.8307], ["O", "4c", 0.111, 0.2718, 0.7687], ["O", "4c", 0.1473, 0.3133, 0.3742], ["O", "4c", 0.1758, 0.6655, 0.6162]], "relaxed_in": "r²SCAN", "starting_structure": "a measured one from the Crystallography Open Database"}, "values": {"filled_shells": {"N 2p": {"electrons_per_atom": 4.1, "centre_eV": -5.33, "lower_mark_eV": -9.8, "upper_mark_eV": -0.7}, "H 1s": {"electrons_per_atom": 0.7, "centre_eV": -6.13, "lower_mark_eV": -9.8, "upper_mark_eV": -0.7}, "Yb 5d": {"electrons_per_atom": 1.1, "centre_eV": -4.48, "lower_mark_eV": -8.0, "upper_mark_eV": -1.0}, "Yb 4f": {"electrons_per_atom": 13.0, "centre_eV": -1.33, "lower_mark_eV": -2.2, "upper_mark_eV": -0.3}, "C 2p": {"electrons_per_atom": 2.0, "centre_eV": -5.75, "lower_mark_eV": -8.8, "upper_mark_eV": -3.8}, "O 2p": {"electrons_per_atom": 4.7, "centre_eV": -2.92, "lower_mark_eV": -6.9, "upper_mark_eV": -0.5}}, "shares_within_0.3_eV_of_the_valence_band_top_percent": {"O 2p": 48, "Yb 4f": 40, "H 1s": 5, "N 2p": 3, "C 2p": 1, "the rest": 2}, "shares_within_0.3_eV_of_the_conduction_band_bottom_percent": {"Yb 4f": 92, "O 2p": 6, "the rest": 1}, "shares_of_the_highest_filled_state_percent": {"O 2p": 64, "Yb 4f": 18, "H 1s": 10, "N 2p": 3, "C 2p": 2, "the rest": 3}, "shares_of_the_lowest_empty_state_percent": {"Yb 4f": 94, "O 2p": 4, "H 1s": 1, "the rest": 1}, "other_spins_edge_below_the_valence_band_top_eV": 0.08, "other_spins_edge_above_the_conduction_band_bottom_eV": 4.13, "top_and_bottom_have_opposite_spins": false}, "ground_state": {"method": "r²SCAN", "program": "our DFT code", "energy_above_hull_meV_per_atom": 120, "magnetic_order": "ferromagnetic", "kind_of_order_is_decided_in_this_method": false}, "notes_on_the_results": {"notes": ["The remaining notes are on the crystal's structure and ground state.", "Another structure of this formula, a measured one (COD 1562665) in space group C222_1, lies 7 meV per atom below the crystal.", "The magnetic order is undecided, since the lowest states are too close to rank with confidence."]}, "run_times": {"this_property": ["Our DFT code, r²SCAN single point with density of states (25 atoms, 5×5×5 k-mesh, 900-point k-mesh for the density of states, spin-polarised): 2.5 min on 16 vCPUs (Intel Xeon)."]}}